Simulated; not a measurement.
{"formula": "Hf2Co2Ni", "space_group": "Immm", "property": "orbital make-up of the electronic states", "method": {"name": "r²SCAN, with Löwdin's projections of the states", "program": "our DFT code", "known_error": "In our tests on 61 crystals, our DFT code and VASP agreed within 0.05 eV on a centre and 1 point on a share nine times in ten, but another choice of orbitals often changes a share by 10 to 60% of itself, and typically moves a centre by 0.1 eV, or by 0.3 for an early metal's d and 0.7 for a metal's p."}, "notes": ["Our DFT code projects the states on free atoms' orbitals, made orthogonal by Löwdin's method, and our own script averages over energy, so counts and shares are approximate.", "A shell's centre is the mean energy of the middle 80% of its filled states, over all its element's atoms, and its marks are the means around their 10% and 90% points. Its count includes its share of the bonds, so a formally empty shell has one too.", "Energies are from the Fermi level, and states are counted down to −12 eV, or −17 for Hf 5d. A shell may have gaps between its marks, so its centre is a mean and needn't be a level. Weight in a distant band can pull a mark far out, and the centre too.", "Densities of states are of both spins, and are converged to about 5%, except beside narrow peaks and in dips. Those at the Fermi level are averaged over about 0.1 eV, so beside a steep edge they take in its tail.", "The rest of the states lies in shells that aren't named, such as most elements' outer s, or in no orbital, as between the atoms. Most metals' empty p shells aren't projected on, so their neighbours' counts and shares take in part of that weight.", "These states are calculated without spin–orbit coupling, which would split Hf 5d.", "The remaining notes are on the crystal's structure and ground state.", "r²SCAN puts the magnetic metals Cr, Fe and Co too low in energy beside many of their compounds, so one that has been made can seem unstable, most of all where that element is among its competing phases.", "r²SCAN can give a metal moments that are too large, or that the real one lacks, and can choose the wrong order."], "values": {"filled_shells": {"Hf 5d": {"electrons_per_atom": 3.1, "centre_eV": -2.59, "lower_mark_eV": -4.6, "upper_mark_eV": -0.5}, "Co 3d": {"electrons_per_atom": 7.9, "centre_eV": -2.1, "lower_mark_eV": -3.6, "upper_mark_eV": -0.7}, "Ni 3d": {"electrons_per_atom": 8.8, "centre_eV": -1.88, "lower_mark_eV": -3.4, "upper_mark_eV": -0.6}}, "states_at_the_fermi_level_per_eV_per_atom": 0.75, "mean_states_per_eV_per_atom_in_ranges_from_the_fermi_level": {"−1.5 to 0 eV": 1.44, "−0.3 to 0 eV": 0.77, "0 to 0.3 eV": 0.84, "0 to 1.5 eV": 0.82}, "shares_at_the_fermi_level_percent": {"Hf 5d": 37, "Co 3d": 29, "Ni 3d": 20, "the rest": 15}, "states_at_the_fermi_level_per_eV_per_atom_of_its_element": {"Hf 5d": 0.69, "Co 3d": 0.54, "Ni 3d": 0.75}}, "structure": {"cell": {"a": 4.001, "b": 5.006, "c": 7.34}, "sites": [["Hf", "4i", 0, 0, 0.2898], ["Co", "4g", 0, 0.2794, 0], ["Ni", "2b", 0, 0.5, 0.5]], "relaxed_in": "r²SCAN", "starting_structure": "a calculated one from the Alexandria database"}, "ground_state": {"method": "r²SCAN", "program": "our DFT code", "energy_above_hull_meV_per_atom": 158, "magnetic_order": "antiferromagnetic"}, "notes_on_the_results": {"notes": ["Within 1.5 eV of the Fermi level the density of states, per eV and atom and averaged over about 0.1 eV, is highest (2.30) at the lower end of that range. Within 1.5 eV of the Fermi level it is lowest (0.58) at +0.55 eV."]}, "run_times": {"this_property": ["Our DFT code, r²SCAN single point with density of states (10 atoms, 315 k-points, 1,872-point k-mesh for the density of states, spin-polarised): 43 s on 16 vCPUs (AMD EPYC)."]}}